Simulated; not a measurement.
{"formula": "Sb2Te3", "space_group": "R-3m", "property": "a dopant's or impurity's charge states, levels and formation energy", "of": {"defect": "interstitial Fe"}, "series": ["Guests between the atoms in Sb2Te3 (R-3m)", "Fe between the atoms in different crystals"], "results": {"r²SCAN+rVV10": {"method": {"name": "r²SCAN+rVV10 supercell at one k-point, searched from several starting structures in PBEsol, corrected for its size, and set against HSE06's band edges, with the energies of the states that are stable or nearly so from a larger supercell of 95 atoms at four k-points", "program": "VASP 6.6.1 for the supercells and the alignment of the band edges, and our DFT code for the host's permittivities, gap in HSE06 and competing phases, with our own scripts for the search, the relaxations and the size correction", "known_error": "As it's run here, against 10 measured levels of interstitials (all in Si or Ge), this method was 0.08 eV off on average, or 7% of the gap (18% at worst), where guessing mid-gap is 27% off. Any that it didn't find in the gap (2) count as at its edge. That passed our mark. For impurities of all sorts it missed our pass mark in Ge, since it lacked over a fifth of the levels and it often mistook the change from one guest to another: 29 levels were 24% of the gap off on average, and mostly too high. The tests of the method as it's run here weren't blind: the calculation, and our rules for which values count, were refined after results on those cases had been seen, though nothing was fitted to them. Formation energies were checked only for 8 interstitial 3d metals in Si, and were 0.43 eV (16%) from measured ones on average, and mostly too low.", "formation_energies": "They are VASP's, all lowered by 0.01 eV, which is our DFT code's difference from it on single points at a charge of +1, each with its own elements. That is because VASP's PAW files here are lighter."}, "values": {"host_band_gap_in_HSE06_eV": 0.43, "stable_charges": [2, 1, 0], "further_charges_may_be_stable": true, "transition_levels": [{"charges": "+2/+1", "above_valence_band_eV": 0.1, "below_conduction_band_eV": 0.33}, {"charges": "+1/0", "above_valence_band_eV": 0.36, "below_conduction_band_eV": 0.08}], "formation_energy_with_fermi_level_at_valence_band_top_eV": {"+3": 1.22, "+2": 1.07, "+1": 1.17, "0": 1.53}, "formation_energy_with_fermi_level_in_mid_gap_eV": 1.39, "growth_for_these_energies": {"favours_the_defect": "most", "chemical_potentials_from_elements_at_0_K_eV": {"Fe": 0.0}, "in_equilibrium_with": ["elemental Fe"]}, "unpaired_electrons": {"+2": 4, "+1": 3, "0": 2}}, "bader_charges": {"method": "Bader's partition of r²SCAN+rVV10's density in our DFT code, on VASP's structures and spins, in units of e. They are usually much smaller than formal charges.", "by_the_cell's_charge": {"+2": {"guest": 0.7, "nearest_neighbours": [{"element": "Sb", "count": 1, "mean_charge": 0.55, "in_the_perfect_crystal": 0.59}, {"element": "Te", "count": 6, "mean_charge": -0.38, "in_the_perfect_crystal": -0.35}]}, "+1": {"guest": 0.59, "nearest_neighbours": [{"element": "Sb", "count": 1, "mean_charge": 0.5, "in_the_perfect_crystal": 0.59}, {"element": "Te", "count": 6, "mean_charge": -0.38, "in_the_perfect_crystal": -0.35}]}, "0": {"guest": 0.35, "nearest_neighbours": [{"element": "Sb", "count": 3, "mean_charge": 0.47, "in_the_perfect_crystal": 0.59}, {"element": "Te", "count": 4, "mean_charge": -0.46, "in_the_perfect_crystal": -0.46}]}}}, "second_code": {"method": "Our DFT code repeated the stable states in r²SCAN+rVV10 as single points on VASP's structures and spins, with its own PAW files and its own energies of the elements. It then searched each for a lower electronic state, with the spin free and the atoms held. The structures, the band edges, any change in a larger supercell and any hydrogen-like estimate are taken from the first calculation, so those aren't checked.", "levels_above_valence_band": {"(+2/+1)": {"VASP_eV": 0.1, "dft_eV": 0.11, "difference_as_percent_of_the_gap": 0.9}, "(+1/0)": {"VASP_eV": 0.36, "dft_eV": 0.37, "difference_as_percent_of_the_gap": 3.2}}, "formation_energy_from_the_elements_in_mid_gap": {"VASP_eV": 1.4, "dft_eV": 1.39, "difference_as_percent": -0.6}, "search_by_charge": {"+2": "It found no state more than 0.05 eV lower.", "+1": "It found no state more than 0.05 eV lower.", "0": "It found no state more than 0.05 eV lower."}}}, "HSE06": {"method": {"name": "HSE06 supercell at one k-point, with the atoms relaxed from where r²SCAN+rVV10 left them after a search in PBEsol, and corrected for its size, with r²SCAN+rVV10's changes of energy in a larger supercell of 95 atoms at four k-points", "program": "Our DFT code, after the semilocal runs in VASP 6.6.1, with our own scripts for the search, the relaxations and the size correction", "known_error": "As it's run here, against 9 measured levels of interstitials (all in Si or Ge), this method was 0.13 eV off on average, or 12% of the gap (28% at worst), where guessing mid-gap is 26% off. Any that it didn't find in the gap (2) count as at its edge. That missed our pass mark, since it lacked over a fifth of the levels. It gave no value for 1 more. For impurities of all sorts it missed our pass mark in Ge, since it lacked over a fifth of the levels and it often mistook the change from one guest to another: 30 levels were 24% of the gap off on average, and mostly too high. The tests of the method as it's run here weren't blind: the calculation, and our rules for which values count, were refined after results on those cases had been seen, though nothing was fitted to them."}, "values": {"host_band_gap_eV": 0.47, "stable_charges": [2, 1, 0], "further_charges_may_be_stable": true, "transition_levels": [{"charges": "+2/+1", "above_valence_band_eV": 0.41, "below_conduction_band_eV": 0.06}, {"charges": "+1/0", "above_valence_band_eV": null, "below_conduction_band_eV": null}]}}, "DD-RSH-CAM": {"method": {"name": "DD-RSH-CAM supercell at one k-point, with the atoms relaxed from where r²SCAN+rVV10 left them after a search in PBEsol, and also from where the other hybrid did, and corrected for its size, with r²SCAN+rVV10's changes of energy in a larger supercell of 95 atoms at four k-points", "program": "Our DFT code, after the semilocal runs in VASP 6.6.1, with our own scripts for the search, the relaxations and the size correction", "known_error": "As it's run here, against 9 measured levels of interstitials (all in Si or Ge), this method was 0.23 eV off on average, or 20% of the gap (54% at worst), and mostly too high, where guessing mid-gap is 26% off. Any that it didn't find in the gap (2) count as at its edge. That missed our pass mark, since it lacked over a fifth of the levels. It gave no value for 1 more. For impurities of all sorts it missed our pass mark in Ge, since it lacked over a fifth of the levels and it often mistook the change from one guest to another: 30 levels were 23% of the gap off on average, and mostly too high. The tests of the method as it's run here weren't blind: the calculation, and our rules for which values count, were refined after results on those cases had been seen, though nothing was fitted to them."}, "values": {"host_band_gap_eV": 0.28, "stable_charges": null, "transition_levels": [{"charges": "+2/+1", "above_valence_band_eV": null, "below_conduction_band_eV": null}, {"charges": "+1/0", "above_valence_band_eV": null, "below_conduction_band_eV": null}]}}}, "agreement": "The functionals r²SCAN+rVV10 and HSE06 agree that this defect can turn positive (a donor level), and that it is stable at a charge of +2, +1 and 0. A level counts here however deep it is, and needn't dope the crystal. Further charges may be stable in each. The defect has no settled list of charges in DD-RSH-CAM. The one level that can be compared is (+2/+1): r²SCAN+rVV10 and HSE06 put it 23% and 87% of the way up their gaps, and differ by 64% of the gap. Levels that aren't settled in HSE06 and DD-RSH-CAM are left out of this comparison, and may differ more. These results aren't independent: the hybrids start from r²SCAN+rVV10's structures and spins, or from each other's, and try no other charge, and r²SCAN+rVV10 takes HSE06's band edges.", "formation_energy_from_the_elements_in_mid_gap": {"about": "The guest comes from its element at 0 K, and any atom that it replaces returns to its own, so no compound limits their chemical potentials. The Fermi level is in the middle of HSE06's gap, and each method has its own lowest charge there. The elements have r²SCAN's structures and magnetic orders in each method, but for weak moments and moves worth under 0.05 eV, and any change that r²SCAN found in a larger supercell is added in each. Unless it's noted otherwise, the r²SCAN and rev-vdW-DF2 values are VASP's, shifted by our DFT code's difference from it on single points in r²SCAN. The HSE06 value comes from the same code and supercells as its levels, with no dispersion forces. The rev-vdW-DF2 value comes from single points in VASP on r²SCAN's structures and spins, at each charge within 0.5 eV of the lowest in r²SCAN. HSE06's and rev-vdW-DF2's formation energies haven't been checked against measurements. The charge in mid-gap is +1 in r²SCAN+rVV10, +2 in HSE06, 0 in rev-vdW-DF2. HSE06's value rests on elemental Fe, and a hybrid is poorly suited to a magnetic metal.", "r²SCAN+rVV10": {"program": "VASP, shifted towards our DFT code", "charge": 1, "energy_eV": 1.39}, "HSE06": {"program": "our DFT code", "charge": 2, "energy_eV": 0.68, "by_charge_with_fermi_level_at_valence_band_top_eV": {"+2": 0.2, "+1": 0.62}}, "rev-vdW-DF2": {"program": "VASP, shifted towards our DFT code", "charge": 0, "energy_eV": 1.35}, "agreement": {"on_the_sign": "they agree", "spread_eV": 0.71, "spread_as_percent_of_the_mean_size": 62}}, "explaining_quantities": {"about": "These are for the first supercell, and the charges that came out stable, except those whose energy is only an estimate. Each functional relaxes from the last one's structure, and stops once it's predicted to gain under 8 meV more (16 in r²SCAN, after its first step), so distances may be a few hundredths of an Å off its own minimum, or still the last one's. One k-point can split bonds that should be equal, by as much as 6% for a soft centre in a narrow gap, and so a splitting of that size doesn't show a real distortion. A guest's move off its site may be false too. Orbitals are Kohn–Sham ones at the supercell's one k-point, which misses the band edges, and count from that functional's own valence-band top with no correction for the cell's charge, so they aren't transition levels. The nearest atoms needn't all be bonded.", "host_band_edges_on_r²SCAN+rVV10's_structure_with_the_mean_potentials_aligned": {"r²SCAN+rVV10": {"valence_band_top_eV": 0.0, "conduction_band_bottom_eV": 0.26}, "HSE06": {"valence_band_top_eV": -0.16, "conduction_band_bottom_eV": 0.27}}, "host_static_permittivity_in_r²SCAN_principal_values": [32.1, 232.4, 232.4], "r²SCAN+rVV10": {"moments_and_shares": "within VASP's atomic spheres", "by_charge": {"+2": {"nearest_atoms_Å": {"Te": [2.74, 2.76, 2.8, 2.85, 2.95, 3.1], "Sb": [2.86]}, "largest_move_of_a_host_atom_Å": 0.15, "the_cell's_moment_μB": 4, "moment_on_the_guest_μB": 3.21, "highest_filled_orbital": {"eV": -0.3, "percent_on_the_guest": 1}, "lowest_empty_orbital": {"eV": -0.03, "percent_on_the_guest": 53}}, "+1": {"nearest_atoms_Å": {"Te": [2.76, 2.77, 2.8, 2.87, 2.92, 3.08], "Sb": [2.77]}, "largest_move_of_a_host_atom_Å": 0.16, "the_cell's_moment_μB": 3, "moment_on_the_guest_μB": 2.96, "highest_filled_orbital": {"eV": -0.24, "percent_on_the_guest": 48}, "lowest_empty_orbital": {"eV": 0.32, "percent_on_the_guest": 3}}, "0": {"nearest_atoms_Å": {"Te": [2.43, 2.83, 2.86, 2.88], "Sb": [2.62, 2.66, 2.67]}, "largest_move_of_a_host_atom_Å": 0.32, "the_cell's_moment_μB": 2, "moment_on_the_guest_μB": 2.5, "highest_filled_orbital": {"eV": -0.06, "percent_on_the_guest": 30}, "lowest_empty_orbital": {"eV": 0.38, "percent_on_the_guest": 3}}}}, "HSE06": {"moments_and_shares": "Hirshfeld's and Voronoi's, in our DFT code", "by_charge": {"+2": {"nearest_atoms_Å": {"Te": [2.82, 2.85, 2.87, 2.87, 2.87, 2.91], "Sb": [3.36, 3.38]}, "largest_move_of_a_host_atom_Å": 0.19, "the_cell's_moment_μB": 4, "moment_on_the_guest_μB": 3.52, "highest_filled_orbital": {"eV": -0.28, "percent_on_the_guest": 1}, "lowest_empty_orbital": {"eV": 0.59, "percent_on_the_guest": 2}}, "+1": {"nearest_atoms_Å": {"Te": [2.78, 2.81, 2.86, 2.94, 2.94, 3.11], "Sb": [2.78]}, "largest_move_of_a_host_atom_Å": 0.16, "the_cell's_moment_μB": 3, "moment_on_the_guest_μB": 3.02, "highest_filled_orbital": {"eV": -0.28, "percent_on_the_guest": 1}, "lowest_empty_orbital": {"eV": 0.58, "percent_on_the_guest": 2}}}}, "DD-RSH-CAM": {"moments_and_shares": "Hirshfeld's and Voronoi's, in our DFT code", "by_charge": {"+2": {"is_settled": false, "nearest_atoms_Å": {"Te": [2.88, 2.89, 2.9, 2.91, 2.91, 2.92], "Sb": [3.38, 3.4]}, "largest_move_of_a_host_atom_Å": 0.22, "the_cell's_moment_μB": 4, "moment_on_the_guest_μB": 3.75, "highest_filled_orbital": {"eV": -0.3, "percent_on_the_guest": 0}, "lowest_empty_orbital": {"eV": 0.41, "percent_on_the_guest": 3}}}}}, "structure": {"host": {"relaxed_in": "r²SCAN+rVV10", "relaxed_by": "our DFT code", "cell": {"a": 4.286, "c": 30.922}, "sites": [["Sb", "6c", 0, 0, 0.3973], ["Te", "3a", 0, 0, 0], ["Te", "6c", 0, 0, 0.2145]], "starting_structure": "a measured one from the Crystallography Open Database"}, "defect_in_r²SCAN+rVV10": {"supercell_vectors_Å": [[10.716, -3.712, 0.0], [-4.286, 2.475, -10.307], [0.0, 14.849, 0.0]], "the_16_nearest_atoms_from_the_guest_by_charge_Å": {"+2": [["Te", -0.04, -2.49, 1.14], ["Te", 2.1, 1.37, 1.15], ["Te", -2.19, 1.32, 1.15], ["Te", 1.99, -1.07, -1.75], ["Sb", -0.07, 0.09, 2.85], ["Te", -2.16, -1.09, -1.7], ["Te", -0.07, 2.55, -1.76], ["Sb", -0.08, 0.12, -3.59], ["Te", 4.27, -2.4, 1.19], ["Te", -4.32, -2.43, 1.2], ["Sb", 2.15, -3.62, 2.93], ["Sb", 4.27, 0.05, 2.9], ["Sb", -2.24, -3.63, 2.99], ["Te", -0.07, -4.91, -1.74], ["Te", -0.04, 5.1, 1.23], ["Sb", -4.37, 0.02, 2.91]], "+1": [["Te", 0.04, -2.52, 1.14], ["Te", 2.15, 1.33, 1.13], ["Sb", -0.02, 0.08, 2.77], ["Te", -2.17, 1.35, 1.13], ["Te", -2.07, -1.08, -1.66], ["Te", 2.08, -1.1, -1.73], ["Te", -0.03, 2.54, -1.75], ["Sb", -0.03, 0.11, -3.55], ["Te", -4.26, -2.42, 1.22], ["Te", 4.33, -2.42, 1.21], ["Sb", 2.19, -3.62, 2.94], ["Sb", 4.31, 0.05, 2.9], ["Sb", -2.19, -3.64, 3.0], ["Te", 0.0, -4.92, -1.73], ["Te", 0.0, 5.08, 1.25], ["Sb", -4.32, 0.04, 2.95]], "0": [["Te", -0.1, 0.05, 2.43], ["Sb", 2.2, 1.32, 0.51], ["Sb", -0.03, -2.62, 0.44], ["Sb", -2.29, 1.3, 0.41], ["Te", 2.05, -1.21, -1.53], ["Te", -0.04, 2.39, -1.58], ["Te", -2.11, -1.22, -1.53], ["Sb", -0.01, -0.01, -3.72], ["Te", 4.26, -0.03, 2.19], ["Te", 2.12, -3.76, 2.16], ["Te", -2.23, -3.73, 2.15], ["Te", -4.36, -0.02, 2.15], ["Te", 2.08, 3.82, 2.18], ["Te", -2.21, 3.77, 2.16], ["Sb", 4.21, -2.49, 0.46], ["Sb", -0.05, 4.93, 0.43]]}}}, "notes": {"on all the methods": ["Charges from +4 to 0 were calculated, in a supercell of 50 atoms whose images lie 11.3 Å apart. There, at one mean-value k-point, away from Γ, VASP relaxed 94 defect structures with PBEsol, and then, with r²SCAN+rVV10, the best at each charge that the defect held. A relaxation stops, often at its first step in the second functional, once it is predicted to gain under 4 meV more in the first or 8 meV in the second (16 after its first step), and that gain is counted. One that runs out of steps may have up to 50 meV left. The size correction (after Kumagai and Oba) uses a static permittivity of 32 to over 200 by axis. Across a direct gap of only 0.29 eV that permittivity may be too large, and so the correction too small. It may also be unconverged. Of the structures in PBEsol, 48 began from random places, at charges of +3, +2, +1 and 0. Where PBEsol left other forms near the best there, the lowest few were relaxed in r²SCAN+rVV10 too. Last, eight in PBEsol began from the best structure of a nearby charge. That stage found no clearly lower state that is counted. Since the first supercell's size can decide between close structures, six more of them, at charges of +2, +1 and 0, were relaxed in r²SCAN+rVV10 in a larger one too. No clearly lower state came of that.", "Only its likeliest places and some random ones were calculated, so a lower one may have been missed.", "A guest that takes a host atom's site, and leaves that atom between the others, can count as this defect too, but the search often misses such forms. The values aren't compared with those of the two as separate defects, which may cost less.", "Only the nearest neighbours are listed, so longer bonds may be left out.", "Every value leaves out spin–orbit coupling, which in r²SCAN+rVV10 narrows the host's gap by 0.16 eV (59%).", "The host was relaxed with its symmetry kept. On a coarser k-mesh that both codes took, VASP's gap with the supercell's PAW files differs from our DFT code's in HSE06 by −0.080 eV (−18.4%), and in DD-RSH-CAM by −0.078 eV (−27.9%). The conduction-band bottom is set by our DFT code's gap, so depths below it from VASP's cells would change by as much against VASP's own.", "DD-RSH-CAM's share of exact exchange comes from the electronic permittivity in r²SCAN, and wasn't made self-consistent. Fitted to the screening in the random-phase approximation on r²SCAN's bands, its inverse range is 1.18 Å⁻¹.", "Spin–orbit coupling closes the host's gap in r²SCAN, or nearly does, and may invert its bands, so that gap's change may understate how far the edges move.", "The search can still miss a lower structure. In 91 settled defects of a random sample, twelve further random starting structures at each charge that they held lowered the least energy at some Fermi level by over 0.1 eV in 11, in r²SCAN's first supercell. The median of those falls was 0.4 eV (17% of the gap), and the largest 1.9 eV. Counting unstable charges too, 27 of 424 states fell by over 0.1 eV. This record's values include no such further random structures.", "To scale any error here, 0.1 eV is 23% of this crystal's gap in HSE06. The tests and other runs of ours that the methods' notes cite mostly used earlier builds of the programs."], "on r²SCAN+rVV10": ["Aligned by the mean electrostatic potential, HSE06's valence-band top lies 0.16 eV below r²SCAN+rVV10's, and its conduction-band bottom 0.02 eV above r²SCAN+rVV10's, whose gap is 0.26 eV with the supercell's settings. Unless it is said below, a deep level stays put while those edges move, so its depth changes by that edge's shift.", "With r²SCAN+rVV10, VASP also relaxed the states that are stable or nearly so in a larger supercell, of 95 atoms whose images lie 14.9 Å apart, and corrected them likewise. That changed their energies by +0.13 eV at +3, +0.04 eV at +2, +0.15 eV at +1 and +0.07 eV at 0. In that cell they and the perfect crystal were last relaxed with four k-points in place of one, which by itself changed their energies by up to 0.06 eV. The results include those changes, while the structures are the first cell's. Any other charge takes the change of the nearest one that was repeated. Counting from the valence-band top, the first cell alone gave (+1/0) not settled. A still larger cell might move (+2/+1) and the formation energy by up to as much again, either way.", "At a charge of +2, with four unpaired electrons and 88% of the atoms' spin on one Fe, it has 6 Te at 2.74 to 3.10 Å and 1 Sb at 2.86 Å. At a charge of +1, with three unpaired electrons and 93% of the atoms' spin on one Fe, it has 6 Te at 2.76 to 3.08 Å and 1 Sb at 2.77 Å. At a charge of 0, with two unpaired electrons and 83% of the atoms' spin on one Fe, it has 4 Te at 2.43 to 2.88 Å and 3 Sb at 2.62 to 2.67 Å.", "Where Fe has a partly filled d or f shell, its levels are less sure, since r²SCAN misplaces such a shell. No run was made at a negative charge, since the search stops where PBEsol shows no level of the defect's own for more electrons, so such a state isn't ruled out. That near the valence-band top, and at so high a charge, (+2/+1) may not lie in the gap at all, given the error of the correction for the cell's size.", "At a charge of +3, where it isn't stable, the last carriers may be the band's own, which only so small a cell holds near the defect. The level (+2/+1) lies inside r²SCAN's own valence band, and would leave the gap if it moved with that edge to HSE06's.", "The chemical potentials rest on energies at 0 K in r²SCAN+rVV10, by our DFT code, of the elements, the host and any competing phases, each relaxed within its symmetry and searched for lower magnetic states in small cells. Those phases were picked from lists of known and predicted crystals by earlier calculations and learned potentials' estimates, so one may have been missed. Unmeasured cells that seem to be only the host with a little of the guest weren't counted."], "on HSE06": ["Our DFT code then relaxed the perfect cell and four of the defect's structures in HSE06, on the same lattice but without dispersion forces. The perfect cell's atoms moved by up to 0.03 Å, which gained 0.04 eV, and the defect's structures were given the same moves beforehand. The valence-band top and the gap of 0.47 eV are HSE06's by our DFT code for the crystal's own cell, whose atoms were relaxed likewise, but on a k-mesh and with its symmetry kept. That widened the gap by 0.04 eV.", "At each structure's end our DFT code searched for a lower electronic state, with the net spin free. The atoms were held in that search, so it can miss a state that is lower only once they have moved. For the states that count it found none more than 0.03 eV lower.", "With r²SCAN+rVV10, VASP also relaxed the states that are stable or nearly so in a larger supercell, of 95 atoms whose images lie 14.9 Å apart, and corrected them likewise. That changed their energies by +0.13 eV at +3, +0.04 eV at +2, +0.15 eV at +1 and +0.07 eV at 0. In that cell they and the perfect crystal were last relaxed with four k-points in place of one, which by itself changed their energies by up to 0.06 eV. HSE06 wasn't run in that cell, and its energies at those charges are given the same changes. A still larger cell might move a level by up to as much again, either way. Any other charge takes the change of the nearest one that was repeated.", "As the Fermi level rises through the gap, the defect's charge goes from +2 to +1, then 0. (+2/+1) lies 0.41 eV above the valence-band top and 0.06 eV below the conduction-band bottom. (+1/0) isn't settled: at a charge of 0, a further electron may well be held like the one before it, but this method can't show by how much. It isn't known whether the defect can turn negative.", "Counting from the valence-band top, the study from r²SCAN+rVV10's energies, in HSE06's gap of 0.43 eV on r²SCAN's structure, has (+2/+1) at 0.10 eV; (+1/0) at 0.36 eV.", "At a charge of +2, with four unpaired electrons and 88% of the atoms' spin on one Fe, it has 6 Te at 2.82 to 2.91 Å and 2 Sb at 3.37 Å. At a charge of +1, with three unpaired electrons and 92% of the atoms' spin on one Fe, it has 1 Sb at 2.78 Å and 6 Te at 2.78 to 3.11 Å.", "In HSE06 some of the charge is in a band at a charge of +3, so that state is left out.", "The defect's own relaxation in HSE06 gained 0.17 eV at +2, 0.03 eV at +1 and 0.19 eV at 0.", "Where Fe has a partly filled d or f shell, its levels are less sure, since its starting structures and spins come from semilocal functionals, and a hybrid too can misplace such a shell.", "These further numbers aren't settled. By HSE06's own states, at +3, +2, +1 and 0, (+1/0) lies 0.17 eV inside the conduction band. The energy of so spread an electron depends on the cell. At its one k-point, the perfect crystal's lowest empty level lies 0.14 eV above the conduction-band bottom, and the electron gains up to 0.08 eV by exchange with itself."], "on DD-RSH-CAM": ["Our DFT code then relaxed the perfect cell and five of the defect's structures in DD-RSH-CAM, on the same lattice but without dispersion forces. The perfect cell's atoms moved by up to 0.01 Å, which gained 0.00 eV, and the defect's structures were given the same moves beforehand. The valence-band top and the gap of 0.28 eV are DD-RSH-CAM's by our DFT code for the crystal's own cell, whose atoms were relaxed likewise, but on a k-mesh and with its symmetry kept. That hardly changed the gap. DD-RSH-CAM's share of exact exchange falls from 100% at short range to 3% at long range, which is the inverse of the crystal's electronic permittivity, and is half way between at 0.4 Å.", "At each structure's end our DFT code searched for a lower electronic state, with the net spin free. The atoms were held in that search, so it can miss a state that is lower only once they have moved. For the states that count it found none more than 0.03 eV lower.", "At a charge of +1 the defect was also relaxed from the structure and spin that it has in HSE06, which gave no clearly lower state that it holds tightly.", "With r²SCAN+rVV10, VASP also relaxed the states that are stable or nearly so in a larger supercell, of 95 atoms whose images lie 14.9 Å apart, and corrected them likewise. That changed their energies by +0.13 eV at +3, +0.04 eV at +2, +0.15 eV at +1 and +0.07 eV at 0. In that cell they and the perfect crystal were last relaxed with four k-points in place of one, which by itself changed their energies by up to 0.06 eV. DD-RSH-CAM wasn't run in that cell, and its energies at those charges are given the same changes. A still larger cell might move a level by up to as much again, either way. Any other charge takes the change of the nearest one that was repeated.", "As the Fermi level rises through the gap, the defect's charge seems to go from +2 to +1, then 0. (+2/+1) isn't settled: at a charge of +1, a further electron may well be held like the one before it, but this method can't show by how much. (+1/0) isn't settled: at a charge of +1, a further electron may well be held like the one before it, but this method can't show by how much. It isn't known whether the defect can turn negative.", "Counting from the valence-band top, the study from r²SCAN+rVV10's energies, in HSE06's gap of 0.4 eV, has (+2/+1) at 0.10 eV; (+1/0) at 0.36 eV. That puts (+2/+1) 0.33 eV and (+1/0) 0.08 eV below HSE06's conduction-band bottom.", "At a charge of +2, with four unpaired electrons and 93% of the atoms' spin on one Fe, it has 6 Te at 2.88 to 2.92 Å and 2 Sb at 3.39 Å.", "In DD-RSH-CAM some of the charge is in a band at a charge of +3, +1 and 0, so those are left out.", "The defect's own relaxation in DD-RSH-CAM gained 0.27 eV at +2.", "Where Fe has a partly filled d or f shell, its levels are less sure, since its starting structures and spins come from semilocal functionals, and a hybrid too can misplace such a shell.", "These further numbers aren't settled. States at a charge of +1 and 0 aren't counted, since some of the charge is in a band. If they are counted, then by DD-RSH-CAM's own states, at +3, +2, +1 and 0, (+2/+1) lies 0.20 eV inside the conduction band, and (+1/0) lies 0.48 eV inside the conduction band. The energy of so spread an electron depends on the cell. At its one k-point, the perfect crystal's lowest empty level lies 0.16 eV above the conduction-band bottom, and the electron gains up to 0.05 eV by exchange with itself."]}, "run_times": ["HSE06 single point, with a search for lower states, in our DFT code (50 atoms): 907 s on 8 vCPUs (Intel Xeon).", "HSE06 relaxation, with a search for lower states, in our DFT code, 5 runs (50 to 51 atoms): 772 to 7,086 s each on 8 vCPUs (AMD EPYC, Intel Xeon).", "HSE06 band edges of the host in our DFT code, 2 runs (5 atoms): 10 to 24 s each on 16 vCPUs (AMD EPYC, Intel Xeon).", "HSE06 relaxation of the host's own cell in our DFT code (5 atoms): 22 s on 8 vCPUs (Intel Xeon).", "DD-RSH-CAM single point, with a search for lower states, in our DFT code (50 atoms): 510 s on 8 vCPUs (Intel Xeon).", "DD-RSH-CAM relaxation, with a search for lower states, in our DFT code, 6 runs (50 to 51 atoms): 790 to 31,438 s each on 8 vCPUs (Intel Xeon).", "DD-RSH-CAM band edges of the host in our DFT code, 2 runs (5 atoms): 15 to 34 s each on 16 vCPUs (AMD EPYC, Intel Xeon).", "DD-RSH-CAM relaxation of the host's own cell in our DFT code (5 atoms): 43 s on 8 vCPUs (Intel Xeon).", "HSE06 single point of a reference in our DFT code (1 atoms): 43 s on 8 vCPUs (AMD EPYC).", "r²SCAN+rVV10 single point, with a search for lower states, in our DFT code, 4 runs (50 to 51 atoms): 89 to 321 s each on 8 vCPUs (AMD EPYC, Intel Xeon).", "r²SCAN+rVV10 single point of a reference in our DFT code (1 atoms): 4 s on 8 vCPUs (AMD EPYC)."]}